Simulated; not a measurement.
{"formula": "Tl2Mn2Br7", "space_group": "P-1", "property": "electric field gradients and quadrupole couplings", "method": {"name": "r²SCAN+U+rVV10 (U = 1.7 eV on Mn)", "program": "dft", "known_error": "In our tests on 74 crystals, none a known magnet or with a U, 83 quadrupole couplings lay typically 10% from the measured ones, but small ones can be far off, and in four salts with nearly degenerate d orbitals Fe's Mössbauer splittings were mostly 1.6 to 3 times too large."}, "notes": ["The gradients are for atoms at rest. Vzz is the tensor's principal value of largest size. A coupling is the size of eQVzz/h, for the isotope's tabulated quadrupole moment Q (Stone, IAEA, INDC(NDS)-0833, 2021). A site's number counts its element's sites in the structure's order.", "Spin–orbit coupling is left out, which can move the gradients at and beside Tl. In our tests it moved some heavy elements' by next to nothing, and Bi's in Bi₂Se₃ by over half.", "We haven't compared a gradient at Tl1 and Tl2 with measurement, so the known error doesn't cover it.", "The gradients are those of the magnetic state, whose order, uneven filling of the orbitals or slight distortion can give a site a gradient or an asymmetry that the structure's symmetry forbids. Where it makes a site's atoms differ, the largest is given. An NQR line leaves out the hyperfine field of that order, which would split it.", "The remaining notes are on the crystal's structure and ground state.", "In our tests on five chlorides and bromides, the gap in r²SCAN with a U was up to 1.5 eV too narrow.", "r²SCAN+U+rVV10 can choose the wrong magnetic order, or give one to a crystal that really has none."], "caution": "Some of these results are doubtful; see the notes after them.", "structure": {"cell": {"a": 5.54, "b": 9.053, "c": 13.543, "alpha": 97.43, "beta": 90.18, "gamma": 90.08}, "sites": [["Tl", "2i", 0.2448, 0.0117, 0.1647], ["Tl", "2i", 0.2498, 0.4158, 0.6654], ["Mn", "2i", 0.2499, 0.4342, 0.0899], ["Mn", "2i", 0.2524, 0.8845, 0.5609], ["Br", "2i", 0.2492, 0.0944, 0.4504], ["Br", "2i", 0.2491, 0.1631, 0.9918], ["Br", "2i", 0.2499, 0.5568, 0.9211], ["Br", "2i", 0.2504, 0.6263, 0.4809], ["Br", "2i", 0.2506, 0.3389, 0.26], ["Br", "2i", 0.2514, 0.7014, 0.1964], ["Br", "2i", 0.2518, 0.9791, 0.7435]], "relaxed_in": "r²SCAN+U+rVV10 (U = 1.7 eV on Mn)", "starting_structure": "a calculated one from the Alexandria database"}, "values": {"sites": {"Tl1": {"Vzz_1e21_V_per_m2": -16.8, "asymmetry": 0.07}, "Tl2": {"Vzz_1e21_V_per_m2": 7.81, "asymmetry": 0.05}, "Mn1": {"Vzz_1e21_V_per_m2": 3.16, "asymmetry": 0.58, "isotope": "55Mn", "quadrupole_coupling_size_MHz": 25.2, "highest_NQR_line_MHz": 7.14}, "Mn2": {"Vzz_1e21_V_per_m2": -4.78, "asymmetry": 0.96, "isotope": "55Mn", "quadrupole_coupling_size_MHz": 38.1, "highest_NQR_line_MHz": 10.1}, "Br1": {"Vzz_1e21_V_per_m2": -14.1, "asymmetry": 0.38, "Vzz_axis": "at 86° to its shortest bond (to Mn)", "isotope": "79Br", "quadrupole_coupling_size_MHz": 105, "highest_NQR_line_MHz": 53.7}, "Br2": {"Vzz_1e21_V_per_m2": 20.2, "asymmetry": 0.91, "Vzz_axis": "at 68° to its shortest bond (to Mn)", "isotope": "79Br", "quadrupole_coupling_size_MHz": 151, "highest_NQR_line_MHz": 85.3}, "Br3": {"Vzz_1e21_V_per_m2": -19.5, "asymmetry": 0.33, "Vzz_axis": "at 88° to its shortest bond (to Mn)", "isotope": "79Br", "quadrupole_coupling_size_MHz": 146, "highest_NQR_line_MHz": 74.3}, "Br4": {"Vzz_1e21_V_per_m2": 12.8, "asymmetry": 0.48, "Vzz_axis": "towards a neighbouring Mn", "isotope": "79Br", "quadrupole_coupling_size_MHz": 95.9, "highest_NQR_line_MHz": 49.7}, "Br5": {"Vzz_1e21_V_per_m2": -12.7, "asymmetry": 0.83, "Vzz_axis": "along a", "isotope": "79Br", "quadrupole_coupling_size_MHz": 94.6, "highest_NQR_line_MHz": 52.4}, "Br6": {"Vzz_1e21_V_per_m2": 32.1, "asymmetry": 0.16, "Vzz_axis": "along b (towards a neighbouring Tl)", "isotope": "79Br", "quadrupole_coupling_size_MHz": 240, "highest_NQR_line_MHz": 120}, "Br7": {"Vzz_1e21_V_per_m2": -19.4, "asymmetry": 0.23, "Vzz_axis": "at 85° to its shortest bond (to Mn)", "isotope": "79Br", "quadrupole_coupling_size_MHz": 145, "highest_NQR_line_MHz": 73.1}}}, "ground_state": {"method": "r²SCAN+U+rVV10", "program": "dft", "energy_above_hull_meV_per_atom": 86, "magnetic_order": "antiferromagnetic"}, "notes_on_the_results": {"notes": ["By Löwdin's projections, Br2's p orbital along the axis of Vzz holds 1.66 electrons, and the two across it 1.86 each on average; Br3's p orbital along the axis of Vzz holds 1.94 electrons, and the two across it 1.82 each on average; Br6's p orbital along the axis of Vzz holds 1.61 electrons, and the two across it 1.89 each on average. These counts move charge from anions to cations, so they compare only between sites with like neighbours, and to about 0.03 electron. In our tests such counts followed large changes of a gradient, but not always those of about 10%.", "Where the asymmetry is near 1, Vzz's sign and axis say little.", "The remaining notes are on the crystal's structure and ground state.", "The crystal's relaxation began in space group C2/m with 11 atoms in the primitive cell, and didn't keep that symmetry.", "Against the structure on which the magnetic orders were first compared, the lowest one's relaxation shifts atoms by up to 3.99 Å.", "The electrons with a U may settle in several states, and this is the lowest that a search found in this cell.", "The ground state's band edges weren't searched for again with spin–orbit coupling, so its gap with that may be too wide."]}, "run_times": {"this_property": ["r²SCAN+U+rVV10 single point with electric field gradients (44 atoms, 96 k-points, spin-polarised): 5.8 min on 32 vCPUs (Intel Xeon).", "r²SCAN+U+rVV10 single point with electric field gradients (44 atoms, 48 k-points, spin-polarised): 4.3 min on 16 vCPUs (Intel Xeon).", "r²SCAN+U+rVV10 single point (44 atoms, 72 k-points, spin-polarised): 4.5 min on 32 vCPUs (Intel Xeon).", "Together these used 6.6 vCPU-hours."]}}